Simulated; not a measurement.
{"formula": "FeNiGa", "space_group": "P3m1", "property": "relaxed structure and formation energy", "method": {"name": "r²SCAN", "program": "dft", "known_error": "On magnetic metals in our tests, it missed measured formation enthalpies by 0.08 eV per atom and volumes by 2% on average. Its competing phases and elements may have used any of our builds. Put on one zero, their energies agreed within 0.13 meV per atom in nine of ten, but about one magnetic run in fifty ended in another state."}, "notes": ["A learned potential took the relaxation's first steps, and DFT finished it. No distortion of lower symmetry was looked for, except any that an order of spins or orbitals brings, so the crystal may be unstable against one.", "The hull is built from a list of measured and predicted phases of these elements, in the same method. Most of those were relaxed by a learned potential and then loosely by DFT, which in a few left the potential's cell as it was.", "In our tests the cohesive energies of 22 transition metals missed by 0.4 eV per atom on average, and a compound carries its elements' errors in proportion.", "The states at the Fermi level are averaged over about 0.1 eV.", "A label such as Fe1 counts that element's sites, in the structure's order.", "The formation energy is relative to ferromagnetic bcc Fe, ferromagnetic fcc Ni and α-Ga.", "Our list of phases has no other structure of this formula, so none was compared.", "r²SCAN puts the magnetic metals Cr, Fe and Co too low in energy beside many of their compounds, so one that has been made can seem unstable, most of all where that element is among its competing phases. In our tests, the formation energies of CoSb, Co₂P, Zr₂Co, HfCo₂, FeGe, FeSi and Cr₃Si lay about 0.1 to 0.2 eV per atom above measured ones, but those of Pt's alloys with Cr or Fe (CrPt₃, FePt, FePt₃ and Fe₃Pt) lay about as far below.", "r²SCAN can give a metal moments that are too large, or that the real one lacks, and can choose the wrong order."], "caution": "Some of these results are doubtful; see the notes after them.", "structure": {"cell": {"a": 4.049, "c": 5.023}, "sites": [["Fe", "1a", 0, 0, 0], ["Fe", "1b", "1/3", "2/3", 0.1626], ["Ni", "1a", 0, 0, 0.4982], ["Ni", "1c", "2/3", "1/3", 0.8181], ["Ga", "1b", "1/3", "2/3", 0.6741], ["Ga", "1c", "2/3", "1/3", 0.3125]], "relaxed_in": "r²SCAN", "before_relaxation": {"source": "a calculated one from the Alexandria database", "space_group": "P3m1", "cell": {"a": 4.075, "c": 5.05}, "sites": [["Fe", "1a", 0, 0, 0], ["Fe", "1b", "1/3", "2/3", 0.1609], ["Ni", "1a", 0, 0, 0.4945], ["Ni", "1c", "2/3", "1/3", 0.8186], ["Ga", "1b", "1/3", "2/3", 0.6754], ["Ga", "1c", "2/3", "1/3", 0.3101]]}}, "values": {"formation_energy_eV_per_atom": -0.23, "energy_above_hull_meV_per_atom": 43, "cohesive_energy_eV_per_atom": 4.28, "band_gap_eV": 0.0, "states_at_fermi_level_per_eV_per_atom": 0.49, "unenhanced_sommerfeld_coefficient_mJ_per_K2_per_mol_of_atoms": 1.16, "density_g_per_cm3": 8.58, "volume_Å3_per_atom": 11.89, "magnetic_order": "ferromagnetic", "kind_of_order_is_decided_in_this_method": false, "net_moment_μB_per_formula_unit": 2.96, "dimensions_of_bonding": 3, "is_polar": true, "nearest_neighbours_Å": {"Fe–Ga": 2.45, "Ni–Ga": 2.45, "Fe–Fe": 2.48}, "neighbours": {"Fe1": "3 Fe at 2.48 Å, 5 Ni (1 at 2.50, 3 at 2.51 and 1 at 2.52 Å) and 6 Ga (3 at 2.82 and 3 at 2.85 Å)", "Fe2": "5 Ga (1 at 2.45, 3 at 2.46 and 1 at 2.57 Å), 3 Fe at 2.48 Å and 6 Ni (3 at 2.88 and 3 at 2.91 Å)", "Ni1": "6 Ga (3 at 2.50 and 3 at 2.52 Å), 5 Fe (1 at 2.50, 1 at 2.52 and 3 at 2.88 Å) and 3 Ni at 2.84 Å", "Ni2": "5 Ga (3 at 2.45, 1 at 2.48 and 1 at 2.54 Å), 6 Fe (3 at 2.51 and 3 at 2.91 Å) and 3 Ni at 2.84 Å", "Ga1": "6 Ni (3 at 2.45 and 3 at 2.50 Å) and 5 Fe (1 at 2.45, 1 at 2.57 and 3 at 2.85 Å)", "Ga2": "6 Fe (3 at 2.46 and 3 at 2.82 Å) and 5 Ni (1 at 2.48, 3 at 2.52 and 1 at 2.54 Å)"}, "shortest_distances_of_other_pairs_Å": {"Ga–Ga": 2.96}, "lowest_mixture_of_other_formulas": [{"formula": "NiGa", "space_group": "P6/mmm", "share_of_atoms": 0.417, "formation_energy_eV_per_atom": -0.402, "structure_is_by_analogy": true}, {"formula": "Fe8Ni", "space_group": "I4/mmm", "share_of_atoms": 0.375, "formation_energy_eV_per_atom": -0.044, "structure_is_from": "Alexandria"}, {"formula": "Ni2Ga3", "space_group": "P-3m1", "share_of_atoms": 0.208, "formation_energy_eV_per_atom": -0.426, "structure_is_from": "the Materials Project"}], "energy_above_that_mixture_meV_per_atom": 43}, "notes_on_the_results": {"notes": ["The NiGa in the mixture lies 41 meV per atom below a measured form, which is in space group Pm-3m (COD 1523760).", "The magnetic order is undecided, since the lowest states are too close to rank with confidence."]}, "run_times": {"relaxation_and_ground_state": ["The learned potential PET-OMat, first guess at the structure, which DFT may not use (6 atoms): 11 s on 4 vCPUs (AMD EPYC).", "r²SCAN single point, 14 runs: from 7 s (6 atoms, 144 k-points, spin-polarised) to 53 s (12 atoms, 400 k-points, spin-polarised, light settings) on 4 vCPUs (AMD EPYC), summing to 5.0 min.", "r²SCAN single point, 8 runs (spin-polarised): from 10 s (12 atoms, 432 k-points, light settings) to 98 s (24 atoms, 288 k-points, light settings) on 16 vCPUs (AMD EPYC), summing to 4.5 min.", "r²SCAN relaxation, 3 runs (spin-polarised): from 12 s (6 atoms, 486 k-points, 5 steps) to 45 s (12 atoms, 280 k-points, 6 steps) on 16 vCPUs (AMD EPYC), summing to 73 s.", "r²SCAN single point (12 atoms, 243 k-points, spin-polarised, light settings): 58 s on 4 vCPUs (AMD EPYC).", "r²SCAN single point with band energies (6 atoms, 1,152 k-points, bands at 359 k-points, spin-polarised): 22 s on 16 vCPUs (AMD EPYC).", "Together these used 2.0 vCPU-hours."]}}